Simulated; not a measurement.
{"formula": "Sc3SBr4Cl3", "space_group": "P3m1", "property": "spin–orbit splittings at the band edges", "method": {"name": "r²SCAN with spin–orbit coupling", "program": "dft", "known_error": "In our tests on 11 semiconductors with no atom heavier than tellurium, r²SCAN's split-off energies were typically 5% under the measured ones (in Carrier and Wei, arXiv:cond-mat/0403409), while its gaps are usually too narrow, and its spin splittings have had only one test against measurement (Sakano et al., arXiv:1205.3005)."}, "notes": ["The bands, and so the gap, were made self-consistent with spin–orbit coupling, with no atom moved.", "The remaining notes are on the crystal's structure and ground state.", "The gap of a halide in r²SCAN+rVV10 is typically 25 to 35% too narrow, by our tests."], "values": {"r²SCAN_gap_without_the_coupling_eV": 2.96, "r²SCAN_gap_with_the_coupling_eV": 2.84, "valence_top_at": "Γ", "conduction_bottom_at": "Γ", "valence_split_off_energy_eV": 0.32, "valence_spin_splitting_meV": 0, "valence_spin_splitting_coefficient_α_eV_Å": "under 0.05", "conduction_spin_splitting_meV": 0}, "structure": {"cell": {"a": 7.505, "c": 6.061}, "sites": [["Sc", "3d", 0.1575, 0.8425, 0], ["S", "1a", 0, 0, 0.2291], ["Br", "1b", "1/3", "2/3", 0.739], ["Br", "3d", 0.4993, 0.5007, 0.2375], ["Cl", "3d", 0.8423, 0.1577, 0.7631]], "relaxed_in": "r²SCAN+rVV10", "starting_structure": "a calculated one from the Open Quantum Materials Database"}, "ground_state": {"method": "r²SCAN+rVV10", "program": "dft", "energy_above_hull_meV_per_atom": 29, "magnetic_order": "none"}, "notes_on_the_results": {"notes": ["Without the coupling, the valence edge at Γ has three levels within 102 meV. With it, the second pair of levels there lies 74 meV lower than the first, and the third 365 meV lower. That fits one threefold level which the crystal field has split, with a split-off energy of 317 meV, though the levels' orbitals weren't examined.", "Without the coupling, the conduction edge isn't a threefold level that lies clear of the other bands, so it gets no split-off energy.", "Spins at the valence edge: the band's two branches lie within 1 meV of each other. Near Γ they have no splitting that is linear in k, or one with a coefficient under 0.05 eV Å. The fit gives about 0.018, which is too small to be resolved here.", "Spins at the conduction edge: the band's two branches lie within 1 meV of each other. At Γ the level is fourfold, or nearly, so no one linear coefficient describes it."]}, "run_times": {"this_property": ["r²SCAN single point, 2 runs (11 atoms): 7 s (36 k-points) and 13 s (150 k-points) on 4 vCPUs (Intel Xeon).", "r²SCAN single point with band energies, 2 runs (11 atoms, 36 k-points): 12 s (bands at 14 k-points) and 20 s (bands at 54 k-points) on 4 vCPUs (Intel Xeon).", "r²SCAN+SOC single point with band energies (11 atoms, 36 k-points, with a search for the band edges over many further k-points): 27 s on 16 vCPUs (Intel Xeon).", "Together these used 11 vCPU-minutes."]}}